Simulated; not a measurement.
{"formula": "CsVO2(SeO3)", "space_group": "P2_1", "property": "band gap under pressure", "method": {"name": "r²SCAN, from cells of slightly less and more volume with the shape and atoms relaxed, at 0 K", "program": "dft", "known_error": "In our tests of r²SCAN on nine mostly stiff crystals without moments, the gap's dE/d ln V was on average 1.0 eV from the measured one and its dE/dP 7 meV per GPa, though a soft crystal's error per GPa can be many times that."}, "notes": ["The remaining notes are on the crystal's structure and ground state.", "In a chromate or an alkali metal's vanadate, the gap in r²SCAN can be too wide, as four were by 15 to 23% in our tests."], "caution": "Some of these results are doubtful; see the notes after them.", "structure": {"cell": {"a": 7.916, "b": 7.909, "c": 9.495, "beta": 92.67}, "sites": [["Cs", "2a", 0.0924, 0, 0.1338], ["Cs", "2a", 0.3779, 0.2345, 0.6089], ["V", "2a", 0.0802, 0.5425, 0.2691], ["V", "2a", 0.4291, 0.6758, 0.7643], ["Se", "2a", 0.1191, 0.7435, 0.5533], ["Se", "2a", 0.3823, 0.4643, 0.0715], ["O", "2a", 0.0043, 0.1035, 0.5428], ["O", "2a", 0.0282, 0.3092, 0.334], ["O", "2a", 0.0668, 0.1341, 0.8275], ["O", "2a", 0.1872, 0.4048, 0.1267], ["O", "2a", 0.2233, 0.5982, 0.6616], ["O", "2a", 0.2422, 0.6715, 0.2896], ["O", "2a", 0.3301, 0.5034, 0.9002], ["O", "2a", 0.4189, 0.8626, 0.6876], ["O", "2a", 0.4224, 0.0715, 0.3083], ["O", "2a", 0.4727, 0.2658, 0.0587]], "relaxed_in": "r²SCAN", "starting_structure": "a calculated one from the Materials Project"}, "values": {"gap_slope_with_pressure_meV_per_GPa": 10.1, "gap_slope_with_log_volume_eV": -0.27, "least_direct_gap_slope_with_log_volume_eV": -0.15, "hydrostatic_bulk_modulus_GPa": 26.9}, "ground_state": {"method": "r²SCAN", "program": "dft", "energy_above_hull_meV_per_atom": 0, "band_gap_eV": 3.36, "magnetic_order": "none"}, "notes_on_the_results": {"notes": ["With 2% less and more volume (steps of 0.02 in ln V), and the shape and atoms relaxed, the pressure changes by +0.57 and −0.51 GPa, which is a bulk modulus of 26.9 GPa. Each 1% of volume changes a by 0.59%, b by 0.19% and c by 0.23%, and the angles too.", "The r²SCAN gap changes by +4 meV when squeezed and by −7 meV when stretched, so dE/d ln V is −0.27 eV and dE/dP is 10.1 meV per GPa.", "The least direct gap changes by +1 meV when squeezed and by −5 meV when stretched, so its dE/d ln V is −0.15 eV and its dE/dP is 5.5 meV per GPa. The two sides differ, so that slope is rough.", "A slope of under 1 eV in the volume is within the method's error, so even its sign is unsure."]}, "run_times": {"this_property": ["r²SCAN relaxation in a fixed cell, 7 runs (32 atoms, 72 k-points): from 48 s (3 steps) to 1.8 min (8 steps) on 16 vCPUs (AMD EPYC), summing to 8.6 min.", "r²SCAN single point with band energies, 3 runs (32 atoms, 3×3×3 k-mesh, bands at 50 k-points): 24 to 29 s each on 16 vCPUs (AMD EPYC), summing to 81 s.", "Together these used 2.6 vCPU-hours."]}}